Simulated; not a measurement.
{"formula": "BaClF", "space_group": "P4/nmm", "property": "the elastic constants, and the bulk, shear and Young's moduli", "method": {"name": "small strains, starting from the crystal as relaxed in r²SCAN", "program": "our DFT code", "run_in": "r²SCAN", "as_run": ["Our DFT code strained the relaxed crystal, in r²SCAN."], "in_general": "The cell is strained slightly along each independent direction, its atoms are relaxed, and the elastic constants are read from the stresses, in the ground state's own method and magnetic order. The moduli are Hill's means for a dense polycrystal at 0 K. They say how a perfect crystal gives at first, and nothing of when it yields or breaks. Our DFT code, VASP or ABINIT gives the forces and stresses, and our own scripts fit the constants to them. Outside our DFT code they also relax the atoms, and they correct VASP's stress for its cutoff."}, "notes": ["Our DFT code strained the relaxed crystal, in r²SCAN."], "values": {"bulk_modulus_in_GPa": 47, "shear_modulus_in_GPa": 21, "Young's_modulus_in_GPa": 54}, "structure": {"origin_choice": 2, "cell": {"a": 4.405, "c": 7.242}, "sites": [["Ba", "2c", 0.25, 0.25, 0.2039], ["Cl", "2c", 0.25, 0.25, 0.6495], ["F", "2a", 0.75, 0.25, 0]], "relaxed_in": "r²SCAN", "starting_structure": "a measured one from the Crystallography Open Database"}, "notes_on_the_results": {"notes": ["Elastic constants in GPa (atoms relaxed under strains of about 1%, x along a and y in the plane of a and b): C₁₁ = 77.0, C₁₂ = 26.0, C₁₃ = 37.1, C₃₃ = 65.1, C₄₄ = 21.1, C₆₆ = 24.4.", "A polycrystal, by Hill's mean: bulk modulus 46.6 GPa, shear modulus 20.8 GPa, Young's modulus 54.3 GPa, Poisson's ratio 0.31."]}, "run_times": {"this_calculation": ["Our DFT code, r²SCAN relaxation in a fixed cell for the elastic constants, 4 runs (6 atoms, 128 k-points): from 10 s (1 step) to 38 s (5 steps) on 4 vCPUs, summing to 83 s.", "Our DFT code, r²SCAN relaxation in a fixed cell for the elastic constants (6 atoms, 128 k-points, 4 steps): 4 s on one H100 GPU.", "Together these used 5.5 vCPU-minutes and 4 s of an H100."]}}